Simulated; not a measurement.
{"formula": "Ti5Sn", "space_group": "Cmmm", "property": "altermagnetism and spin splitting", "method": {"name": "r²SCAN", "program": "dft", "known_error": "Its classing of a given order agreed with a second analysis for all 137 antiferromagnets in our tests, so it is as sure as the calculated order and structure."}, "notes": ["The values leave out spin–orbit coupling.", "The remaining notes are on the crystal's structure and ground state.", "r²SCAN can give a metal moments that are too large, or that the real one lacks, and can choose the wrong order."], "structure": {"cell": {"a": 4.063, "b": 13.186, "c": 4.02}, "sites": [["Ti", "2a", 0, 0, 0], ["Ti", "4i", 0, 0.3269, 0], ["Ti", "4j", 0, 0.1744, 0.5], ["Sn", "2c", 0.5, 0, 0.5]], "relaxed_in": "r²SCAN", "starting_structure": "a calculated one from the Alexandria database"}, "values": {"is_altermagnet": false, "largest_spin_moment_within_a_sphere_μB": 0.98}, "ground_state": {"method": "r²SCAN", "program": "dft", "energy_above_hull_meV_per_atom": 19, "magnetic_order": "antiferromagnetic"}, "notes_on_the_results": {"notes": ["In the calculated order, spins are opposed in all of the Ti1–Ti1 pairs at 4.02 Å and in none at 4.06 Å. An element's sites are numbered as they come in the structure. The real crystal's pattern can be another.", "It isn't an altermagnet, since a translation takes one spin's atoms to the other's, which makes the two spins' bands the same at every k-point. None of the orders that were searched is one."]}}